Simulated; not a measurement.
{"formula": "NaFeBr3", "space_group": "Ama2", "property": "band gap", "method": {"name": "HSE06, without phonons or spin–orbit coupling", "program": "dft", "known_error": "In our tests on 44 magnetic insulators of 3d metals, HSE06 missed the measured gap, mostly an edge of absorption, by 0.7 eV on average, and was usually too wide."}, "notes": ["Whether the gap is direct is judged in the zone of the magnetic cell, which is twice as large as the crystal's primitive cell and folds its bands.", "Excitations within a partly filled d shell can absorb light far below this gap.", "The remaining notes are on the crystal's structure and ground state.", "r²SCAN+U+rVV10 can choose the wrong magnetic order, or give one to a crystal that really has none."], "structure": {"cell": {"a": 4.141, "b": 21.344, "c": 6.817}, "sites": [["Na", "4b", 0.25, 0.1673, 0], ["Fe", "4b", 0.25, 0.3772, 0.0493], ["Br", "4b", 0.25, 0.0715, 0.686], ["Br", "4b", 0.25, 0.2783, 0.2387], ["Br", "4b", 0.25, 0.4003, 0.7035]], "relaxed_in": "r²SCAN+U+rVV10 (U = 2.5 eV on Fe)", "starting_structure": "a calculated one from the Alexandria database"}, "values": {"band_gap_eV": 3.69, "gap_type": "indirect", "least_direct_gap_eV": 3.75, "sizes_of_the_largest_moments_within_atomic_spheres_μB": {"Fe": 3.53}}, "ground_state": {"method": "r²SCAN+U+rVV10", "program": "dft", "energy_above_hull_meV_per_atom": 69, "band_gap_eV": 2.92, "magnetic_order": "antiferromagnetic"}, "run_times": {"this_property": ["HSE06 single point with band energies (20 atoms, 15 k-points, bands at 5 k-points, spin-polarised): 41 s on 16 vCPUs (AMD EPYC)."]}}